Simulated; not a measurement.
{"formula": "Ca2C3", "space_group": "Fdd2", "property": "Bader charges", "method": {"name": "r²SCAN, with Bader's analysis of the density", "program": "our DFT code", "known_error": "In our tests on over 100 crystals, our DFT code's and VASP's mean charges of an element differed by 0.01 e in the median, and by about 0.3 e at most, in perchlorates, where our DFT code's match a calculation with all the electrons."}, "notes": ["Sites are numbered by element in the order of the structure's list, and are given only where an element's atoms differ by 0.05 e or more.", "A Bader charge is not an oxidation state: in a salt it's usually smaller, and in an alloy it also counts how the atoms share the space.", "Our own script averages the atoms' charges, and gives any maximum of the density on a bond between two like atoms of a non-metal or metalloid to those atoms.", "The remaining notes are on the crystal's structure and ground state.", "The gap in r²SCAN is typically 20 to 30% too narrow, by our tests."], "values": {"mean_charges_e": {"Ca": 1.43, "C": -0.96}, "charges_of_unlike_sites_e": {"C1": -1.07, "C2": -0.9}, "mean_basin_volumes_Å3": {"Ca": 14.1, "C": 17.4}}, "structure": {"cell": {"a": 11.87, "b": 14.016, "c": 3.869}, "sites": [["Ca", "16b", 0.0424, 0.1581, 0], ["C", "8a", 0, 0, 0.2702], ["C", "16b", 0.1113, 0.4923, 0.7459]], "relaxed_in": "r²SCAN", "starting_structure": "a calculated one from the Alexandria database"}, "ground_state": {"method": "r²SCAN", "program": "our DFT code", "energy_above_hull_meV_per_atom": 143, "magnetic_order": "none"}, "notes_on_the_results": {"notes": ["The remaining notes are on the crystal's structure and ground state.", "Started from a learned potential's guess instead, DFT relaxes the crystal into another form, with space group Fdd2 and 15.94 Å³ per atom, which is 85 meV per atom lower.", "The crystal lies 143 meV per atom above another structure of this formula, one from our own calculations in space group C2/m."]}, "run_times": {"this_property": ["Our DFT code, r²SCAN single point with Bader charges (10 atoms, 375 k-points): 31 s on 4 vCPUs (Intel Xeon)."]}}